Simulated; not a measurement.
{"formula": "CuAu3Ga", "space_group": "P-1", "property": "electric field gradients and quadrupole couplings", "method": {"name": "r²SCAN", "program": "dft", "known_error": "These runs use's own PAW data, which differ from the ground state's."}, "notes": ["The gradients are for atoms at rest. Vzz is the tensor's principal value of largest size. A coupling is the size of eQVzz/h, for the isotope's tabulated quadrupole moment Q (Stone, IAEA, INDC(NDS)-0833, 2021). A site's number counts its element's sites in the structure's order.", "Spin–orbit coupling is left out, which can move the gradients at and beside Au. In our tests it moved some heavy elements' by next to nothing, and Bi's in Bi₂Se₃ by over half."], "caution": "Some of these results are doubtful; see the notes after them.", "structure": {"cell": {"a": 4.618, "b": 4.607, "c": 7.886, "alpha": 72.81, "beta": 88.56, "gamma": 82.2}, "sites": [["Cu", "2i", 0.2128, 0.1951, 0.1962], ["Au", "2i", 0.2645, 0.5932, 0.3777], ["Au", "2i", 0.2627, 0.9759, 0.6163], ["Au", "2i", 0.285, 0.7882, 0.9977], ["Ga", "2i", 0.2212, 0.39, 0.8036]], "relaxed_in": "r²SCAN", "starting_structure": "a calculated one from the Alexandria database"}, "values": {"sites": {"Cu": {"Vzz_1e21_V_per_m2": 0.88, "asymmetry": 0.84, "isotope": "63Cu", "quadrupole_coupling_size_MHz": 4.69, "highest_NQR_line_MHz": 2.61}, "Au1": {"Vzz_1e21_V_per_m2": 8.26, "asymmetry": 0.3, "Vzz_axis": "at 58° to its shortest bond (to Ga)", "isotope": "197Au", "quadrupole_coupling_size_MHz": 109, "highest_NQR_line_MHz": 55.4}, "Au2": {"Vzz_1e21_V_per_m2": -8.52, "asymmetry": 0.68, "Vzz_axis": "at 22° to its shortest bond (to Cu)", "isotope": "197Au", "quadrupole_coupling_size_MHz": 113, "highest_NQR_line_MHz": 60.5}, "Au3": {"Vzz_1e21_V_per_m2": -6.63, "asymmetry": 0.86, "Vzz_axis": "towards a neighbouring Au", "isotope": "197Au", "quadrupole_coupling_size_MHz": 87.7, "highest_NQR_line_MHz": 48.9}, "Ga": {"Vzz_1e21_V_per_m2": 3.68, "asymmetry": 0.74, "isotope": "69Ga", "quadrupole_coupling_size_MHz": 15.2, "highest_NQR_line_MHz": 8.27}}}, "ground_state": {"method": "r²SCAN", "program": "dft", "energy_above_hull_meV_per_atom": 36, "magnetic_order": "none"}, "notes_on_the_results": {"notes": ["By Löwdin's projections in the DFT code, Au1's d orbitals hold 9.71 electrons, and dxy + dx²−y² − (dxz + dyz)/2 − dz² is +0.02, with z along the axis of Vzz; Au2's d orbitals hold 9.72 electrons, and dxy + dx²−y² − (dxz + dyz)/2 − dz² is 0.00, with z along the axis of Vzz; Au3's d orbitals hold 9.68 electrons, and dxy + dx²−y² − (dxz + dyz)/2 − dz² is 0.00, with z along the axis of Vzz. These counts move charge from anions to cations, so they compare only between sites with like neighbours, and to about 0.03 electron. A positive imbalance makes Vzz more positive, but uneven p orbitals, which aren't counted, often outweigh it.", "The gradient at Au1, Au2 and Au3 is less sure than the known error says. Those of linear gold(I) were 11 to 38% too small, and those of square-planar gold(III) up to 1.9 mm/s off, most of all where the measured one is near zero.", "At Cu and Ga, a coarser mesh of k-points may change the gradient by up to a quarter, or by 0.04 × 10²¹ V/m² where it is small.", "Where the asymmetry is near 1, Vzz's sign and axis say little."]}, "run_times": {"this_property": ["r²SCAN single point with electric field gradients (10 atoms, 2,808 k-points): 2.6 min on 16 vCPUs (Intel Xeon).", "r²SCAN single point with electric field gradients on a coarser k-mesh as a check (10 atoms, 1,344 k-points): 84 s on 16 vCPUs (Intel Xeon).", "r²SCAN single point (10 atoms, 616 k-points): 33 s on 16 vCPUs (AMD EPYC).", "Together these used 73 vCPU-minutes."]}}